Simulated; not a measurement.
{"formula": "CaPaAsO2", "space_group": "I4mm", "property": "effective masses", "method": {"name": "r²SCAN without spin–orbit coupling or phonons, as the bare bands' conductivity masses, averaged over each edge's carriers at 300 K", "program": "The DFT code and BoltzTraP2 26.3.1", "known_error": "We have no test on f bands, whose masses depend strongly on the functional."}, "notes": ["A carrier's mass is the harmonic mean over directions.", "The distance to the next band is the least at one k-point, among the states within 0.1 eV of the edge.", "In reality an actinide's 5f bands are much changed by spin–orbit coupling and by correlation, which are left out, so the figures for any edge that is made of them are only a rough guide.", "Coordinates of k are in the reciprocal axes of the conventional cell.", "The remaining notes are on the crystal's structure and ground state.", "Few compounds of Pa have been made, so a missing competing phase is likelier than usual.", "The ground state's two gaps alone don't show whether spin–orbit coupling has inverted the bands.", "Where empty 5f levels set the gap, that in r²SCAN can be far narrower than a hybrid functional's, and we haven't tested it against measurement.", "With spin–orbit coupling a gap in r²SCAN is usually too narrow, unless the bands are inverted, so it needn't be nearer the real one than the gap without."], "values": {"electron_mass_mₑ": 0.54, "electron_masses_by_direction_mₑ": {"in the ab plane": 0.37, "along c": 6.7}, "electron_density_of_states_mass_mₑ": 0.81, "effective_density_of_conduction_states_at_300_K_per_cm3": 1.8e+19, "conduction_bottom_at": "zone-boundary point k = (0, 0, 1)", "distance_to_the_next_conduction_band_eV": 0.42, "hole_mass_mₑ": 0.47, "hole_masses_by_direction_mₑ": {"in the ab plane": 0.32, "along c": 3.9}, "hole_density_of_states_mass_mₑ": 1.7, "effective_density_of_valence_states_at_300_K_per_cm3": 5.7e+19, "valence_top_at": "Γ", "distance_to_the_next_valence_band_eV": 0.0}, "structure": {"cell": {"a": 3.8, "c": 12.187}, "sites": [["Ca", "2a", 0, 0, 0], ["Pa", "2a", 0, 0, 0.2984], ["As", "2a", 0, 0, 0.6604], ["O", "4b", 0, 0.5, 0.3882]], "relaxed_in": "r²SCAN", "starting_structure": "a calculated one from the Alexandria database"}, "ground_state": {"method": "r²SCAN", "program": "dft", "energy_above_hull_meV_per_atom": 35, "magnetic_order": "none"}, "notes_on_the_results": {"notes": ["Two bands meet at the valence top, to within 5 meV."]}, "run_times": {"this_property": ["r²SCAN single point with band energies, 7 runs (5 atoms, 243 k-points): from 7 s (bands at 1 k-point) to 18 s (bands at 320 k-points) on 4 vCPUs (Intel Xeon), summing to 1.7 min.", "BoltzTraP2, band interpolation and Boltzmann transport (5 atoms, 3 bands, 715 irreducible k-points): 28 s on 4 vCPUs (Intel Xeon).", "Together these used 8.5 vCPU-minutes."]}}